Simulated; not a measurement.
{"formula": "YZr3N4", "space_group": "Pm-3m", "property": "optical response and colour of a metal", "method": {"name": "r²SCAN", "program": "dft", "known_error": "In our tests on 21 metals, its reflectance near 633 nm missed the measured one by 4 percentage points in the median, but by 19 to 28 in copper, TiN and AuAl₂, and in an earlier test by 38 in VN."}, "notes": ["The spectrum is that of independent particles, without local fields or spin–orbit coupling. The free electrons' damping isn't calculated, but taken as 0.1 eV. The transitions between bands are smeared by 0.1 eV, and their lifetimes, which would smooth peaks and dips, are left out.", "A reflectance is a flat surface's at normal incidence, and the colour is that of its mirror reflection in daylight. They and ε are means over polarisations. The film is free-standing and has that mean ε, and the sunlight is AM1.5G. The sphere is far smaller than the wavelength, and a value for a range is a mean over photon energy. The dip is the lowest clear local minimum from 390 to 750 nm, and its place is only rough.", "The lowest plasmon is taken as the first energy at which ε₁ rises through zero with an ε₂ under 2, or under 5 if that zero is sharp. The strongest peak of energy loss can lie far higher."], "structure": {"cell": {"a": 4.653}, "sites": [["Y", "1a", 0, 0, 0], ["Zr", "3c", 0, 0.5, 0.5], ["N", "1b", 0.5, 0.5, 0.5], ["N", "3d", 0.5, 0, 0]], "relaxed_in": "r²SCAN", "starting_structure": "a calculated one from the Alexandria database"}, "values": {"unscreened_plasma_energy_of_free_electrons_eV": 7.42, "lowest_plasmon_eV": 2.71, "interband_onset_eV": null, "width_of_clear_window_above_plasmon_eV": 0.15, "reflectance_percent": {"450 nm": 12, "550 nm": 90, "633 nm": 93, "650 nm": 94}, "permittivity_at_633_nm": {"ε1": -8.9, "ε2": 1.0}, "dip_in_reflectance": {"wavelength_nm": 430, "reflectance_percent": 7}, "interband_ε2": {"0.5 eV": 3.5, "0.75 eV": 12, "1 eV": 2.6, "1.25 eV": 1.2, "1.5 eV": 0.63, "2 eV": 0.28, "3 eV": 1.4, "5 eV": 5.2}, "plasmonic_quality_−ε1/ε2_at_633_nm": 8.6, "colour_CIELAB": {"L*": 95, "a*": -17, "b*": 65, "C*": 67}, "sunlight_absorbed_by_an_opaque_piece_percent": 19, "daylight_through_a_10_nm_film_percent": 83, "absorption_of_a_small_sphere_in_water_um2_per_um3": {"400 to 700 nm": 55, "700 to 1350 nm": 1.1}, "mean_interband_ε2_from_800_to_2500_nm": 4.2}, "ground_state": {"method": "r²SCAN", "program": "dft", "energy_above_hull_meV_per_atom": 51, "magnetic_order": "none"}, "notes_on_the_results": {"notes": ["With the transitions between bands, the lowest plasmon lies at 2.71 eV, where the mean ε₁ rises through zero and ε₂, with the free electrons' part, is 0.98.", "Up to 8 eV, the mean ε₂ of the transitions between bands has a local peak of 13 at 0.7 eV. It is already over 1 at 0.3 eV, the lowest energy that is looked at, so no onset is given. But it falls under 1 higher up. Counting only energies below 5 eV, it stays there longest from 1.32 eV, and that stretch ends at 2.86 eV. It stays under 1 from the plasmon up to 2.86 eV, which is a clear window of 0.15 eV.", "Between 0.5 and 5 eV, a small sphere of it in water absorbs with its most prominent peak at 2.35 eV, where its cross-section for each volume is 424 μm² per μm³ and ε is −3.5 + 0.59i. The sphere's plasmon needs ε₁ near −3.5 and a small ε₂."]}, "run_times": {"this_property": ["r²SCAN single point with independent-particle optics (8 atoms, 686 k-points, 53 empty bands): 3.0 min on 4 vCPUs (Intel Xeon 6975P-C)."]}}